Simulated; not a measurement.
{"material": "amorphous TiO₂", "defect": "Au in place of Ti", "method": "These results are calculated by density functional theory, in the hybrid HSE06 unless a key names another functional. The film is modelled by 6 periodic cells, with no surface, which were chosen from 8 for a low energy and a wide gap. First the learned potential PET-MAD-S 1.6 quenched them from the melt at about 50 K/ps, with springs to keep hot anions from pairing. r²SCAN then aged each by keeping whichever of over 100 local disturbances lowered it, and r²SCAN+rVV10 relaxed it to zero stress. Plain r²SCAN then relaxed its atoms once more. Each site is a random Ti atom of a cell. The film only relaxes about the defect, and isn't melted or annealed with it, so an impurity that was there during growth may be bonded otherwise. Our plane-wave PAW DFT code relaxed each charge at fixed volume and spin, first in r²SCAN (500 eV) from distorted starts and from the neighbouring charges' structures, and then in HSE06 (450 eV) from the best of those, at Γ. Spin–orbit coupling and zero-point motion are left out. Charged cells have Kumagai and Oba's correction, and vertical levels that of Gake et al., both in our own code, with the film's dielectric constants from perturbation theory in r²SCAN, at Γ in one to three of its cells.", "known_error": "In our tests, mostly on vacancies, H and main-group guests in oxides and nitrides, a site's thermodynamic level in HSE06 moved by 0.05 eV in VASP at the same structures (root mean square), by 0.2 in a cell four times as large, and by 0.2 with 60% more starts, which moved a mean of six sites by 0.1. Most hardly moved, and a few by 1 eV or more. Those starts moved HSE06's vertical levels by 0.4 eV, and formation energies in both HSE06 and r²SCAN by 0.2, apart from two sites in Si₃N₄. Where we compared them, HSE06's gaps of such cells lay from about 1.5 eV under measured ones (SiO₂ and AlN) to about 1 over (Nb₂O₅), so whether a level near an edge is in a real film's gap isn't settled.", "check_against_measurements": "In HSE06, eleven vertical levels in amorphous oxides were 0.9 eV from measured absorption, photoemission and detrapping energies (root mean square), which misses our bar of 0.6, though an absorption also has the attraction that these leave out. The error in a change was 1.2 eV, against 2.1 for predicting none. HSE06's thermodynamic levels in two silicate glasses failed against redox potentials in melts: under 80% of pairs were in order, and changes were worse than predicting none. A melt compensates each charge and these cells don't, and the errors follow the defect's charge, by about 1 eV for each unit.", "definitions": "A level is the Fermi level at which two relaxed charges are equal in energy, whatever barrier lies between them. A vertical level keeps the atoms of its first charge, and has no attraction between electron and hole. Each method's edges are its own highest filled and lowest empty levels of the same cell with nothing added. They can be tail states, and they and the film's own traps can lie on the miscoordinated atoms that a fast quench leaves. U is the level at which a charge gains an electron less that at which it loses one. It is given only at sites where every carrier is on or beside the defect, and the spin on the Au changes in both steps with no bond between anions made or broken, so its mean needn't be the difference of the mean levels. A carrier counts as spread if under about half of it lies in a sphere of 15 atoms' volume. So small a cell can't hold a shallow, hydrogen-like state. A state with no unpaired electron is spin-restricted. Each method has its own state of each charge, which is the lowest that it found, except that one with a spread carrier has to be 0.7 eV lower to count, and one with a carrier trapped elsewhere 0.5 eV. Charges that weren't tried can be lower, as the film itself can trap further carriers. A bond is any contact within 0.45 Å of the covalent radii's sum that no third atom bridges at over 80°. Formation energies have the Fermi level at the method's own valence edge, and exchange atoms with fcc Au and ω-Ti. They leave out what the glass itself gained, where undoing the defect shows a gain. If the Au held all the change, its formal valence would be the charge plus 4. An atom's spin or share is that in its Voronoi cell.", "charges_tried": ["0", "−1", "−2", "−3"], "site": "3 of 6", "place_angstrom": [4.58, 8.16, 1.65], "bonds_of_the_Ti_that_was_there_in_r2scan": "O at 1.81, O at 1.82, O at 1.95, O at 1.97, O at 2.01 Å", "the_host_cells_atoms_by_number_of_bonds_in_r2scan": {"O": {"2": 15, "3": 51, "4": 6}, "Ti": {"5": 11, "6": 23, "7": 2}}, "structure_before_relaxing_made_from_the_r2scan_host": {"lattice_angstrom": [[10.487, 0.106, 0.014], [0.114, 10.981, 0.241], [0.017, 0.239, 10.713]], "positions_angstrom": {"O1": [6.76, 10.45, 10.22], "O2": [5.53, 4.83, 2.28], "O3": [4.77, 5.55, 10.15], "O4": [4.25, 8.07, 8.54], "O5": [6.57, 1.28, 1.33], "O6": [2.35, 3.66, 6.35], "O7": [2.44, 10.53, 4.53], "O8": [7.01, 5.62, 9.1], "O9": [0.89, 9.74, 0.11], "O10": [2.96, 9.18, 2.09], "O11": [5.14, 6.14, 7.32], "O12": [2.54, 11.28, 7.85], "O13": [1.26, 11.02, 2.43], "O14": [10.51, 5.24, 1.99], "O15": [5.25, 8.4, 5.93], "O16": [8.03, 5.24, 6.68], "O17": [10.33, 3.77, 10.89], "O18": [1.51, 1.32, -0.18], "O19": [10.34, 4.93, 7.31], "O20": [3.52, 6.74, 1.22], "O21": [10.3, 7.32, 6.8], "O22": [0.78, 2.41, 7.95], "O23": [7.03, 9.34, 4.1], "O24": [3.74, 6.77, 4.85], "O25": [6.07, 3.58, 7.82], "O26": [4.7, 3.18, 0.64], "O27": [0.74, 2.7, 3.22], "O28": [9.84, 6.08, 9.46], "O29": [2.83, 9.12, 6.83], "O30": [0.33, 7.08, 0.6], "O31": [8.21, 10.33, 1.95], "O32": [8.21, 3.77, 2.57], "O33": [4.35, 1.87, 6.59], "O34": [9.52, 1.55, 1.7], "O35": [2.28, 6.34, 6.64], "O36": [9.49, 0.78, 10.05], "O37": [1.32, 7.17, 3.48], "O38": [3.7, 0.89, 0.93], "O39": [1.83, 5.41, 9.43], "O40": [3.73, 10.24, 10.18], "O41": [3.15, 4.97, 3.31], "O42": [10.23, 10.97, 6.58], "O43": [1.46, 1.49, 5.5], "O44": [0.58, 9.13, 5.17], "O45": [6.75, 1.93, 5.93], "O46": [3.51, 2.12, 3.72], "O47": [2.32, 4.02, 0.86], "O48": [6.95, 8.31, 8.52], "O49": [8.75, 9.08, 10.48], "O50": [0.47, 4.95, 4.96], "O51": [6.54, 6.06, 4.81], "O52": [5.69, 9.83, 1.75], "O53": [7.14, 3.56, 0.11], "O54": [5.52, 7.39, 3.0], "O55": [8.14, 7.61, 2.1], "O56": [1.34, 7.93, 8.83], "O57": [5.59, 1.83, 9.49], "O58": [9.43, 2.62, 5.8], "O59": [5.1, 4.12, 5.14], "O60": [5.49, 11.17, 4.68], "O61": [5.88, 7.73, 0.26], "O62": [5.42, 10.62, 7.65], "O63": [3.34, 3.02, 9.01], "O64": [6.24, 2.22, 3.41], "O65": [7.73, 0.83, 7.91], "O66": [9.6, 9.26, 8.29], "O67": [8.37, 7.79, 5.57], "O68": [8.86, 3.25, 8.81], "O69": [8.22, 0.63, 4.18], "O70": [10.38, 9.05, 2.5], "O71": [9.11, 6.4, 3.88], "O72": [7.87, 10.01, 6.6], "Ti73": [10.1, 7.09, 2.41], "Ti74": [6.88, 0.27, 3.06], "Ti75": [0.61, 5.41, 10.81], "Ti76": [2.98, 2.71, 10.76], "Ti77": [8.49, 1.1, 5.98], "Ti78": [5.48, 0.38, 0.22], "Ti79": [4.95, 5.67, 3.89], "Ti80": [7.42, 7.51, 3.91], "Ti81": [9.43, 6.11, 5.74], "Ti82": [3.8, 7.49, 6.71], "Ti83": [1.9, 1.37, 3.67], "Ti84": [1.07, 6.27, 8.04], "Ti85": [3.83, 9.94, 8.34], "Ti86": [7.85, 9.9, 8.75], "Ti87": [0.51, 3.39, 6.18], "Ti88": [2.47, 10.56, 0.81], "Ti89": [1.44, 9.22, 3.44], "Ti90": [6.04, 1.59, 7.64], "Ti91": [1.59, 10.61, 6.23], "Ti92": [5.01, 2.14, 4.78], "Ti93": [0.11, 8.61, 9.93], "Ti94": [6.15, 4.94, 6.49], "Ti95": [5.8, 7.1, 9.22], "Ti96": [2.7, 2.28, 7.46], "Ti97": [3.92, 4.97, 1.14], "Ti98": [9.79, -0.08, 1.13], "Ti99": [6.17, 9.84, 5.77], "Ti100": [9.58, 9.05, 6.4], "Ti101": [9.91, 3.35, 2.09], "Ti102": [5.78, 3.96, 9.72], "Ti103": [6.61, 3.27, 1.87], "Ti104": [2.11, 5.84, 4.5], "Ti105": [8.69, 4.97, 8.52], "Ti106": [7.34, 8.94, 0.95], "Ti107": [10.29, 2.3, 9.58], "Au108": [4.58, 8.16, 1.65]}}, "gap_in_hse06_ev": 4.27, "gap_in_r2scan_ev": 3.01, "levels": [{"charges": "0/−1", "above_valence_edge_in_hse06_ev": 1.16, "below_conduction_edge_in_hse06_ev": 3.11, "above_valence_edge_in_r2scan_ev": 0.47, "notes_on_hse06": ["Here the spin changes on the atoms beside the Au, and hardly on the Au itself."]}, {"charges": "−1/−2", "above_valence_edge_in_hse06_ev": 2.62, "below_conduction_edge_in_hse06_ev": 1.65, "above_valence_edge_in_r2scan_ev": 2.0}, {"charges": "−2/−3", "above_valence_edge_in_hse06_ev": 2.21, "below_conduction_edge_in_hse06_ev": 2.06, "above_valence_edge_in_r2scan_ev": 1.33}, {"charges": "−1/−3", "above_valence_edge_in_hse06_ev": 2.41, "below_conduction_edge_in_hse06_ev": 1.86, "above_valence_edge_in_r2scan_ev": 1.66}], "vertical_levels": [{"from_charge": "0", "to_charge": "−1", "above_valence_edge_in_hse06_ev": 2.4, "below_conduction_edge_in_hse06_ev": 1.87}, {"from_charge": "−1", "to_charge": "0", "above_valence_edge_in_hse06_ev": 0.03, "below_conduction_edge_in_hse06_ev": 4.24}, {"from_charge": "−1", "to_charge": "−2", "above_valence_edge_in_hse06_ev": 4.07, "below_conduction_edge_in_hse06_ev": 0.2}, {"from_charge": "−2", "to_charge": "−1", "above_valence_edge_in_hse06_ev": 1.09, "below_conduction_edge_in_hse06_ev": 3.17}, {"from_charge": "−2", "to_charge": "−3", "above_valence_edge_in_hse06_ev": 3.51, "below_conduction_edge_in_hse06_ev": 0.76}, {"from_charge": "−3", "to_charge": "−2", "above_valence_edge_in_hse06_ev": 1.02, "below_conduction_edge_in_hse06_ev": 3.25}], "u_by_charge_in_hse06_ev": {"−2": -0.41}, "states_in_hse06": [{"charge": "0", "unpaired_electrons": 1, "carriers": "on or beside the defect", "lowest_of_the_charges_tried_at_fermi_levels": "below 1.16 eV", "formation_energy_in_r2scan_ev": 10.8, "bonds_of_the_added_Au": "O at 1.93, O at 1.97, O at 1.98, O at 1.99 Å", "atoms_with_most_spin": [{"atom": "O20", "spin": 0.83, "from_the_added_atom_angstrom": 1.9, "bonds": "Au at 1.93, Ti at 2.04 Å"}], "other_minima": [{"uncorrected_energy_over_this_in_hse06_ev": 0.24, "unpaired_electrons": 1}, {"uncorrected_energy_over_this_in_hse06_ev": 0.73, "unpaired_electrons": 1}], "unpaired_electrons_tried_in_either_method": [1, 3], "starts": {"HSE06": 4, "r²SCAN": 19}, "largest_force_ev_per_angstrom": 0.031, "relaxed_positions_of_atoms_that_moved_over_0.15_angstrom": {"O9": [0.72, 9.81, 0.11], "O10": [2.78, 9.19, 1.95], "O12": [2.54, 11.29, 7.66], "O20": [3.26, 6.7, 0.85], "O24": [3.59, 6.55, 4.91], "O27": [0.85, 2.74, 3.12], "O30": [0.17, 7.12, 0.59], "O34": [9.44, 1.56, 1.85], "O35": [2.44, 6.27, 7.04], "O36": [9.43, 0.92, 10.16], "O39": [1.73, 5.45, 9.57], "O40": [3.45, 10.31, 9.96], "O41": [3.22, 5.17, 2.95], "O43": [1.37, 1.44, 5.35], "O52": [5.55, 9.76, 1.61], "O54": [5.68, 7.24, 3.12], "O61": [5.96, 7.6, 0.22], "Ti88": [2.35, 10.59, 0.67], "Ti97": [3.97, 4.81, 1.14], "Ti104": [2.07, 5.82, 4.17], "Au108": [4.35, 8.25, 1.19]}}, {"charge": "−1", "unpaired_electrons": 0, "carriers": "on or beside the defect", "lowest_of_the_charges_tried_at_fermi_levels": "above 1.16 eV and below 2.41 eV", "formation_energy_in_r2scan_ev": 11.27, "correction_included_in_hse06_ev": -0.08, "bonds_of_the_added_Au": "O at 1.94, O at 1.98, O at 2.00, O at 2.00 Å", "other_minima": [{"uncorrected_energy_over_this_in_hse06_ev": 0.17, "unpaired_electrons": 0}], "unpaired_electrons_tried_in_either_method": [0, 2], "starts": {"HSE06": 3, "r²SCAN": 16}, "largest_force_ev_per_angstrom": 0.014, "relaxed_positions_of_atoms_that_moved_over_0.15_angstrom": {"O10": [2.8, 9.21, 2.0], "O12": [2.54, 11.3, 7.68], "O20": [3.34, 6.65, 1.07], "O40": [3.5, 10.34, 9.98], "O43": [1.37, 1.47, 5.38], "O54": [5.76, 7.24, 3.1], "O61": [5.97, 7.61, 0.24], "Ti79": [5.07, 5.77, 3.87], "Au108": [4.38, 8.28, 1.24]}}, {"charge": "−2", "unpaired_electrons": 1, "carriers": "on or beside the defect", "formation_energy_in_r2scan_ev": 13.27, "correction_included_in_hse06_ev": -0.12, "bonds_of_the_added_Au": "O at 2.02, O at 2.08, O at 2.30, O at 2.31 Å", "atoms_with_most_spin": [{"atom": "Au108", "spin": 0.54}, {"atom": "O52", "spin": 0.15, "from_the_added_atom_angstrom": 2.3, "bonds": "Ti at 1.91, Ti at 1.95, Au at 2.30, Ti at 2.67 Å"}], "other_minima": [{"uncorrected_energy_over_this_in_hse06_ev": 0.21, "unpaired_electrons": 1}], "unpaired_electrons_tried_in_either_method": [1], "starts": {"HSE06": 2, "r²SCAN": 18}, "largest_force_ev_per_angstrom": 0.03, "relaxed_positions_of_atoms_that_moved_over_0.15_angstrom": {"O1": [6.6, 10.43, 10.18], "O6": [2.31, 3.53, 6.27], "O9": [0.57, 9.75, 0.09], "O10": [2.62, 9.15, 1.87], "O12": [2.53, 11.28, 7.62], "O14": [11.03, 5.36, 2.37], "O17": [10.44, 3.87, 11.13], "O19": [10.35, 5.08, 7.28], "O20": [2.84, 6.29, 0.79], "O21": [10.54, 7.46, 6.61], "O24": [3.44, 6.5, 4.87], "O27": [0.98, 2.74, 3.13], "O28": [9.6, 6.74, 9.08], "O29": [2.74, 9.04, 6.73], "O30": [0.05, 6.94, 0.64], "O32": [8.35, 3.99, 2.59], "O34": [9.42, 1.62, 1.98], "O35": [2.48, 6.23, 7.22], "O36": [9.43, 1.13, 10.24], "O37": [1.28, 7.36, 3.44], "O38": [3.68, 0.74, 0.76], "O39": [1.35, 5.25, 9.49], "O40": [3.31, 10.21, 9.89], "O41": [3.33, 5.0, 2.99], "O43": [1.39, 1.4, 5.32], "O44": [0.43, 9.33, 5.04], "O47": [2.46, 3.82, 0.86], "O49": [8.54, 9.13, 10.44], "O54": [5.59, 7.27, 3.15], "O56": [1.32, 8.03, 9.0], "O61": [5.95, 7.57, 0.16], "O64": [6.43, 2.29, 3.51], "O68": [9.01, 3.58, 8.94], "Ti73": [10.02, 7.24, 2.42], "Ti75": [1.3, 5.6, 11.24], "Ti76": [3.07, 2.57, 10.66], "Ti82": [3.72, 7.36, 6.62], "Ti84": [0.99, 6.42, 8.16], "Ti85": [3.75, 9.86, 8.16], "Ti87": [0.48, 3.46, 6.35], "Ti88": [2.21, 10.48, 0.56], "Ti89": [1.38, 9.33, 3.34], "Ti93": [-0.17, 8.45, 9.88], "Ti97": [4.07, 4.81, 1.14], "Ti98": [9.68, 0.03, 1.18], "Ti103": [6.8, 3.34, 1.98], "Ti104": [1.86, 5.69, 3.87], "Ti105": [8.72, 5.28, 8.51], "Ti106": [7.15, 8.91, 0.96], "Ti107": [10.31, 2.56, 9.71], "Au108": [4.2, 8.12, 1.13]}}, {"charge": "−3", "unpaired_electrons": 0, "carriers": "on or beside the defect", "lowest_of_the_charges_tried_at_fermi_levels": "above 2.41 eV", "formation_energy_in_r2scan_ev": 14.6, "correction_included_in_hse06_ev": -0.05, "bonds_of_the_added_Au": "O at 1.97, O at 1.98 Å", "other_minima": [{"uncorrected_energy_over_this_in_hse06_ev": 0.16, "unpaired_electrons": 0}], "unpaired_electrons_tried_in_either_method": [0, 2], "starts": {"HSE06": 3, "r²SCAN": 19}, "largest_force_ev_per_angstrom": 0.036, "relaxed_positions_of_atoms_that_moved_over_0.15_angstrom": {"O2": [5.29, 4.64, 2.35], "O3": [4.95, 5.59, 9.67], "O4": [4.44, 8.06, 8.41], "O5": [6.62, 1.4, 1.22], "O8": [7.56, 6.01, 9.26], "O9": [0.73, 9.65, 0.17], "O10": [2.62, 9.12, 2.01], "O11": [5.43, 6.14, 7.17], "O13": [1.07, 11.08, 2.46], "O15": [5.38, 8.39, 5.77], "O16": [8.15, 5.17, 6.87], "O17": [10.16, 4.33, 10.54], "O18": [1.51, 1.04, -0.4], "O19": [10.42, 5.01, 7.6], "O20": [2.7, 5.8, 1.03], "O23": [7.2, 9.36, 4.09], "O24": [3.88, 6.59, 4.9], "O26": [4.38, 3.19, 0.62], "O27": [0.44, 2.6, 3.23], "O28": [10.16, 6.61, 9.49], "O29": [2.99, 9.11, 6.68], "O30": [0.43, 7.18, 0.8], "O31": [8.42, 10.55, 1.92], "O32": [8.24, 3.72, 2.29], "O34": [9.84, 1.86, 0.93], "O36": [9.42, 0.65, 9.82], "O37": [1.34, 7.17, 3.68], "O38": [3.66, 0.71, 0.85], "O40": [3.59, 10.09, 10.02], "O41": [2.95, 4.8, 3.56], "O47": [1.91, 3.36, 1.07], "O48": [7.01, 8.54, 8.42], "O50": [0.45, 5.0, 5.19], "O51": [6.78, 5.84, 4.81], "O52": [5.98, 10.04, 1.9], "O53": [6.79, 3.67, -0.02], "O54": [5.86, 7.14, 3.09], "O56": [1.51, 8.11, 8.89], "O57": [5.42, 1.65, 9.44], "O61": [6.2, 7.63, 0.19], "O70": [10.33, 9.01, 2.68], "O72": [7.96, 10.11, 6.52], "Ti75": [0.94, 5.66, 10.92], "Ti76": [2.86, 2.45, 10.7], "Ti79": [5.15, 5.62, 3.94], "Ti81": [9.39, 6.15, 5.91], "Ti82": [4.02, 7.46, 6.66], "Ti84": [1.22, 6.44, 8.15], "Ti85": [3.86, 9.87, 8.17], "Ti87": [0.42, 3.43, 6.47], "Ti88": [2.44, 10.34, 0.59], "Ti93": [0.03, 8.44, 9.92], "Ti94": [6.34, 4.83, 6.49], "Ti95": [6.06, 7.11, 9.28], "Ti97": [3.35, 4.43, 1.79], "Ti98": [9.87, -0.02, 0.97], "Ti101": [10.01, 3.48, 1.91], "Ti102": [5.31, 3.89, 9.66], "Ti104": [2.07, 5.87, 4.75], "Ti105": [9.01, 5.01, 8.96], "Ti107": [10.09, 2.27, 9.66], "Au108": [4.25, 8.1, 2.46]}}]}